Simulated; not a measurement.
{"property": "hyperfine couplings of a paramagnetic defect, as ESR and ENDOR would see them", "host": "α-Al₂O₃", "formula": "Al2O3", "defect": "Ga on a site of Al next to Y on a site of Al", "symbol": "Ga_Al–Y_Al", "charge": -1, "spin_S": "1/2", "method": "Every coupling is calculated by DFT, and not measured, in the plane-wave PAW program VASP 6.6.1 (a patched build), with the tensors as in Szász, Hornos, Marsman and Gali (Phys. Rev. B 88, 075202). Each is under its method's name: the screened hybrid HSE06; DD-PBE0, an unscreened hybrid with a share of 1/ε∞ = 0.322 of exact exchange (with ε∞ from r²SCAN in our DFT code); the meta-GGA r²SCAN; or the GGA PBEsol. With less exact exchange a trapped carrier tends to spread further. The cell has 190 sites, on r²SCAN's lattice from our DFT code, with the Γ point alone, a cutoff of 405 eV and the PAW files Al_GW, Ga_d_GW, O and Y_sv. The starting structure and the spin came from an earlier search over sites, shapes and spins, in r²SCAN and HSE06 in our DFT code. HSE06 relaxed it at that spin, aiming at forces under 0.05 eV/Å. Each method was then made self-consistent at that one structure and spin, from HSE06's orbitals. The contact term includes VASP's perturbative term for the core's polarisation at O, which VASP finds with a GGA's potential in every method. It leaves out the frozen core's polarisation at Al, Ga and Y. The calculation is scalar-relativistic, with no spin–orbit coupling, and so has no g shift and no orbital term. It has no vibrations either. Nuclear spins, moments and abundances are from EasySpin's table, after Stone (IAEA INDC(NDS)-0658 and 0650).", "lab_check": "For nuclei other than transition-metal guests' own, the method passed its check against 73 measured couplings of 45 centres: HSE06's median error in a coupling's size was 7%, with 65 within 30%. DD-PBE0's was 7%, r²SCAN's 10% and PBEsol's 19%. HSE06's median error in 16 measured quadrupole couplings' sizes was 8%, and 58 of 71 centres had the point group of their source's model. Signs weren't checked, and many of the measured values were read from abstracts or from others' tables. Another 8 measured centres have no finished calculation.", "known_error": "In tests in HSE06 on a few centres, the largest coupling of the atom with the most spin changed by up to 7% in a cell twice as large (5 centres, in SiC, AlN, Si₃N₄ and HfO₂), by up to 3% with a higher cutoff and finer grids (9 centres), and by under 1% when relaxed further (10). In the first two of those tests, weaker couplings changed by up to 11% and 6%. All of those were at the Γ point. For five more centres in smaller cells of InGaZnO₄, In₂O₃ and ZnO, three of them at a mean-value point, the higher cutoff and finer grids changed none by over 4%. In narrower gaps the spin reaches further, and the errors are larger: for Se⁺ in Si, in PBEsol, 512 sites on a mesh changed the nearest Si's coupling by about 20%, and a weaker one by over a factor of two. Each PAW file was tested on a few small radicals or free ions, against all-electron X2C in PySCF in the same functional, with the coupling's operator by our own code. Each isotope below has VASP's error in a for the worst test with s-like spin, and for the worst with pure p or d spin, whose a comes from polarisation alone, where there was such a test. Those errors are percentages of the all-electron HSE06 value, and a positive one lies on the side away from zero. With p or d spin, much of r²SCAN's and PBEsol's difference from HSE06 in a is this error in the core's treatment, so b and the atoms' spins compare the functionals more fairly. The field gradients weren't tested in that way. Quadrupole couplings of B, Zn, Ga, Ge and In may be somewhat off. Searching 61 defects again, with three times the random moves, found a lower state at 7 of their 183 stable charges (4%).", "definitions": "Couplings are for H = S·A·I, with the state's whole spin S, and include the sign of the isotope's magnetic moment. The isotropic part a is the contact term. The axial part b is half of the dipolar principal value of largest size, so an axial tensor has a + 2b along its axis and a − b across it. At g = 2, 28.0 MHz splits a line by 1 mT. Vzz is the electric field gradient's principal value of largest size, and η is |Vxx − Vyy|/|Vzz|. In the methods other than HSE06, b and Vzz are from the principal values whose axes lie nearest to HSE06's. An atom's spin is the net spin, in electrons, of all the space that is nearer to it than to any other atom, so a vacancy's is shared among its neighbours. The parts by angular momentum are those within its PAW sphere, which misses much of a diffuse orbital and can take in some of a neighbour's. Places are in Å from the defect's middle. They and the axes are in the Cartesian frame of the primitive cell below. A small v is a vacancy.", "notes": ["In the search this charge was never the lowest, at any Fermi level in the gap, so it would be seen only out of equilibrium, as after light or irradiation.", "The quadrupole coupling of Al may be somewhat too small, through its PAW file."], "structure_in_HSE06": {"in_words": "One Ga lies on a 6-fold site of Al, with 6 O at 1.88 to 2.39 Å. One Y lies on a 6-fold site of Al, with 6 O at 2.03 to 2.34 Å. Those two atoms are 2.75 Å apart.", "atoms_as_element_x_y_z_spin": ["Ga 0.01 -1.30 0.44 0.41", "Y -0.01 1.30 -0.44 0.07", "O -0.99 -2.75 1.09 0.04", "O 1.83 -1.41 1.10 0.08", "O 0.97 -0.17 -1.43 0.10", "O -0.88 0.31 1.32 0.13", "O -1.95 1.60 -1.16 0.00", "O 1.06 3.02 -1.16 0.00", "O 1.54 1.52 1.15 0.01", "O 0.78 -2.63 -1.19 0.03", "O -1.53 -1.27 -1.22 0.06", "O -0.81 2.82 1.14 0.00"]}, "spin_on_all_atoms_by_element": {"HSE06": {"Al": 0.03, "Ga": 0.41, "O": 0.49, "Y": 0.07}, "DD-PBE0": {"Al": 0.03, "Ga": 0.42, "O": 0.48, "Y": 0.07}, "r²SCAN": {"Al": 0.03, "Ga": 0.41, "O": 0.49, "Y": 0.07}, "PBEsol": {"Al": 0.05, "Ga": 0.37, "O": 0.52, "Y": 0.06}}, "isotopes": {"⁶⁹Ga": {"I": "3/2", "γ/2π_MHz/T": 10.248, "Q_barn": 0.171, "natural_abundance_percent": 60.108, "tests_on_radicals": {"with s-like spin": {"all_electron_a_in_HSE06_MHz": 1783, "VASP's_error_percent": {"HSE06": -1, "r²SCAN": -3, "PBEsol": 0}}, "with pure p spin": {"all_electron_a_in_HSE06_MHz": -310, "VASP's_error_percent": {"HSE06": 22, "r²SCAN": 31, "PBEsol": 5}}, "VASP's_error_in_b_in_HSE06_percent": -2}}, "⁸⁹Y": {"I": "1/2", "γ/2π_MHz/T": -2.095, "natural_abundance_percent": 100.0, "tests_on_radicals": {"with pure d spin": "none", "with s-like spin": {"all_electron_a_in_HSE06_MHz": -782, "VASP's_error_percent": {"HSE06": 3, "r²SCAN": 4, "PBEsol": 3}}, "VASP's_error_in_b_in_HSE06_percent": 8}}, "¹⁷O": {"I": "5/2", "γ/2π_MHz/T": -5.774, "Q_barn": -0.0256, "natural_abundance_percent": 0.038, "tests_on_radicals": {"with s-like spin": {"all_electron_a_in_HSE06_MHz": -275, "VASP's_error_percent": {"HSE06": 3, "r²SCAN": 15, "PBEsol": 6}}, "with pure p spin": {"all_electron_a_in_HSE06_MHz": -58.8, "VASP's_error_percent": {"HSE06": 5, "r²SCAN": 69, "PBEsol": 19}}, "VASP's_error_in_b_in_HSE06_percent": 2}}, "²⁷Al": {"I": "5/2", "γ/2π_MHz/T": 11.103, "Q_barn": 0.1466, "natural_abundance_percent": 100.0, "tests_on_radicals": {"with s-like spin": {"all_electron_a_in_HSE06_MHz": 640, "VASP's_error_percent": {"HSE06": -1, "r²SCAN": -5, "PBEsol": 0}}, "with pure p spin": {"all_electron_a_in_HSE06_MHz": -118, "VASP's_error_percent": {"HSE06": 4, "r²SCAN": 11, "PBEsol": -4}}, "VASP's_error_in_b_in_HSE06_percent": 0}}}, "about_the_shells": "No symmetry was imposed on the runs. The approximate point group has those of the crystal's operations that keep the nearby atoms within 0.07 Å (0.2 Å in a flexible network, if its bonds match), and the main spins and their couplings within 15%, in HSE06 or on a mesh if one was run. Spins and tensors are averaged over it, since the supercell and its k-point often have less symmetry than the defect. Where they split like nuclei by more than that, the group found is too low. A shell is the nuclei of one element that lie about as far from the defect's middle and whose principal values match within about 5% of the largest, by symmetry or by chance. Its values are their mean, and its place, neighbours and axis are those of one of them. Only the defect's own atoms, those with the most spin and the most strongly coupled are given, and none that lies nearly as close to the defect's image in the next cell. The values are for one frozen structure, whose spin can be gathered on fewer atoms than ESR finds. A real centre that hops or tunnels between like distortions shows their average, and one on another of the host's sites may differ.", "approximate_point_group": "C1", "shells": [{"nucleus": "⁶⁹Ga", "count": 1, "role": "the defect's own and the one with the most spin in HSE06", "place_Å": "0.01 -1.30 0.44", "neighbours": "4 O at 1.88 to 2.23 Å", "spin_on_each_atom": {"HSE06": 0.414, "DD-PBE0": 0.42, "r²SCAN": 0.411, "PBEsol": 0.368}, "spin_in_its_sphere_in_HSE06": {"s": 0.34, "p": 0.061, "d": 0.002}, "isotropic_a_MHz": {"HSE06": 7188, "DD-PBE0": 7309, "r²SCAN": 7165, "PBEsol": 6547}, "axial_b_MHz": {"HSE06": 38.5, "DD-PBE0": 41.2, "r²SCAN": 38.3, "PBEsol": 28.2}, "principal_values_in_HSE06_MHz": [7265, 7151, 7148], "axis_of_b_in_HSE06": "0.08 0.79 -0.60", "quadrupole_coupling_eQVzz/h_MHz": {"HSE06": 29.0, "DD-PBE0": 30.0, "r²SCAN": 28.7, "PBEsol": 25.9}, "η_in_HSE06": 0.95}, {"nucleus": "⁸⁹Y", "count": 1, "role": "the defect's own", "place_Å": "-0.01 1.30 -0.44", "from_the_nearest_atom_with_the_most_spin_Å": 2.75, "neighbours": "6 O at 2.03 to 2.34 Å", "spin_on_each_atom": {"HSE06": 0.07, "DD-PBE0": 0.071, "r²SCAN": 0.07, "PBEsol": 0.064}, "spin_in_its_sphere_in_HSE06": {"s": 0.005, "p": 0.014, "d": 0.065, "f": 0.009}, "isotropic_a_MHz": {"HSE06": -18.7, "DD-PBE0": -19.1, "r²SCAN": -16.4, "PBEsol": -17.9}, "axial_b_MHz": {"HSE06": -1.95, "DD-PBE0": -2.04, "r²SCAN": -2.05, "PBEsol": -1.69}, "principal_values_in_HSE06_MHz": [-22.6, -17.5, -15.9], "axis_of_b_in_HSE06": "0.10 0.95 -0.29"}, {"nucleus": "¹⁷O", "count": 1, "place_Å": "-0.88 0.31 1.32", "from_the_nearest_atom_with_the_most_spin_Å": 2.04, "neighbours": "2 Al at 1.74 to 1.83 Å, 1 Ga at 2.04 Å and 1 Y at 2.20 Å", "spin_on_each_atom": {"HSE06": 0.131, "DD-PBE0": 0.133, "r²SCAN": 0.131, "PBEsol": 0.126}, "spin_in_its_sphere_in_HSE06": {"s": 0.019, "p": 0.091}, "isotropic_a_MHz": {"HSE06": -171, "DD-PBE0": -176, "r²SCAN": -173, "PBEsol": -155}, "core's_part_of_a_in_HSE06_MHz": 13.5, "axial_b_MHz": {"HSE06": -19.4, "DD-PBE0": -19.7, "r²SCAN": -19.6, "PBEsol": -18.2}, "principal_values_in_HSE06_MHz": [-210, -152, -152], "axis_of_b_in_HSE06": "-0.48 0.75 0.45", "quadrupole_coupling_eQVzz/h_MHz": {"HSE06": 2.45, "DD-PBE0": 2.44, "r²SCAN": 2.42, "PBEsol": 2.46}, "η_in_HSE06": 0.23}, {"nucleus": "¹⁷O", "count": 1, "place_Å": "1.83 -1.41 1.10", "from_the_nearest_atom_with_the_most_spin_Å": 1.94, "neighbours": "3 Al at 1.84 to 1.94 Å and 1 Ga at 1.94 Å", "spin_on_each_atom": {"HSE06": 0.079, "DD-PBE0": 0.079, "r²SCAN": 0.079, "PBEsol": 0.08}, "spin_in_its_sphere_in_HSE06": {"s": 0.013, "p": 0.054}, "isotropic_a_MHz": {"HSE06": -123, "DD-PBE0": -124, "r²SCAN": -123, "PBEsol": -122}, "core's_part_of_a_in_HSE06_MHz": 7.71, "axial_b_MHz": {"HSE06": -11.9, "DD-PBE0": -12.0, "r²SCAN": -11.9, "PBEsol": -11.5}, "principal_values_in_HSE06_MHz": [-147, -111, -111], "axis_of_b_in_HSE06": "0.92 -0.25 0.30", "quadrupole_coupling_eQVzz/h_MHz": {"HSE06": 1.87, "DD-PBE0": 1.85, "r²SCAN": 1.8, "PBEsol": 1.86}, "η_in_HSE06": 0.81}, {"nucleus": "¹⁷O", "count": 1, "place_Å": "0.97 -0.17 -1.43", "from_the_nearest_atom_with_the_most_spin_Å": 2.39, "neighbours": "2 Al at 1.70 to 1.78 Å and 1 Y at 2.03 Å", "spin_on_each_atom": {"HSE06": 0.096, "DD-PBE0": 0.097, "r²SCAN": 0.096, "PBEsol": 0.091}, "spin_in_its_sphere_in_HSE06": {"s": 0.008, "p": 0.06}, "isotropic_a_MHz": {"HSE06": -76.8, "DD-PBE0": -79.8, "r²SCAN": -80.5, "PBEsol": -65.3}, "core's_part_of_a_in_HSE06_MHz": 9.71, "axial_b_MHz": {"HSE06": -13.2, "DD-PBE0": -13.4, "r²SCAN": -13.5, "PBEsol": -12.3}, "principal_values_in_HSE06_MHz": [-103, -63.8, -63.3], "axis_of_b_in_HSE06": "-0.27 -0.45 0.85", "quadrupole_coupling_eQVzz/h_MHz": {"HSE06": -2.59, "DD-PBE0": -2.65, "r²SCAN": -2.52, "PBEsol": -2.33}, "η_in_HSE06": 0.58}, {"nucleus": "¹⁷O", "count": 1, "place_Å": "-1.53 -1.27 -1.22", "from_the_nearest_atom_with_the_most_spin_Å": 2.27, "neighbours": "3 Al at 1.82 to 2.01 Å", "spin_on_each_atom": {"HSE06": 0.063, "DD-PBE0": 0.063, "r²SCAN": 0.062, "PBEsol": 0.062}, "spin_in_its_sphere_in_HSE06": {"s": 0.009, "p": 0.039}, "isotropic_a_MHz": {"HSE06": -78.9, "DD-PBE0": -80.2, "r²SCAN": -79.6, "PBEsol": -75.6}, "core's_part_of_a_in_HSE06_MHz": 5.73, "axial_b_MHz": {"HSE06": -8.57, "DD-PBE0": -8.73, "r²SCAN": -8.55, "PBEsol": -8.08}, "principal_values_in_HSE06_MHz": [-96.0, -70.4, -70.2], "axis_of_b_in_HSE06": "0.61 0.24 0.75", "quadrupole_coupling_eQVzz/h_MHz": {"HSE06": 2.2, "DD-PBE0": 2.24, "r²SCAN": 2.02, "PBEsol": 1.89}, "η_in_HSE06": 0.74}, {"nucleus": "¹⁷O", "count": 1, "place_Å": "-0.99 -2.75 1.09", "from_the_nearest_atom_with_the_most_spin_Å": 1.88, "neighbours": "3 Al at 1.83 to 1.97 Å and 1 Ga at 1.88 Å", "spin_on_each_atom": {"HSE06": 0.035, "DD-PBE0": 0.034, "r²SCAN": 0.035, "PBEsol": 0.04}, "spin_in_its_sphere_in_HSE06": {"s": 0.006, "p": 0.025}, "isotropic_a_MHz": {"HSE06": -59.2, "DD-PBE0": -57.3, "r²SCAN": -59.8, "PBEsol": -68.3}, "core's_part_of_a_in_HSE06_MHz": 3.52, "axial_b_MHz": {"HSE06": -5.82, "DD-PBE0": -5.77, "r²SCAN": -5.7, "PBEsol": -6.02}, "principal_values_in_HSE06_MHz": [-70.9, -53.5, -53.4], "axis_of_b_in_HSE06": "0.50 0.81 -0.30", "quadrupole_coupling_eQVzz/h_MHz": {"HSE06": 2.39, "DD-PBE0": 2.39, "r²SCAN": 2.3, "PBEsol": 2.28}, "η_in_HSE06": 0.48}, {"nucleus": "²⁷Al", "count": 1, "place_Å": "2.53 0.09 -2.07", "from_the_nearest_atom_with_the_most_spin_Å": 3.82, "neighbours": "6 O at 1.70 to 2.05 Å", "spin_on_each_atom": {"HSE06": 0.005, "DD-PBE0": 0.005, "r²SCAN": 0.005, "PBEsol": 0.006}, "spin_in_its_sphere_in_HSE06": {"s": 0.003, "p": 0.002, "d": 0.002}, "isotropic_a_MHz": {"HSE06": 25.2, "DD-PBE0": 24.0, "r²SCAN": 25.9, "PBEsol": 29.9}, "axial_b_MHz": {"HSE06": 1.41, "DD-PBE0": 1.43, "r²SCAN": 1.4, "PBEsol": 1.26}, "principal_values_in_HSE06_MHz": [28.0, 24.0, 23.6], "axis_of_b_in_HSE06": "0.99 -0.02 -0.11", "quadrupole_coupling_eQVzz/h_MHz": {"HSE06": -13.8, "DD-PBE0": -13.9, "r²SCAN": -13.3, "PBEsol": -13.1}, "η_in_HSE06": 0.19}], "agreement_between_methods": {"about": "Each is against HSE06. The overlap is 1 − Σ|s − s′|/Σ(|s| + |s′|) over all atoms, and is 1 where their spins are the same. The counts and the mean are over the shells above that have a principal value of 5 MHz or more in HSE06, and the mean is of the changes' sizes, in the principal value whose axis lies nearest to that of HSE06's largest.", "DD-PBE0": {"overlap_of_the_atoms'_spins": 0.99, "shells_with_the_same_sign_of_a": "8 of 8", "same_strongest_shell": true, "mean_change_in_the_largest_principal_value_percent": 2}, "r²SCAN": {"overlap_of_the_atoms'_spins": 0.99, "shells_with_the_same_sign_of_a": "8 of 8", "same_strongest_shell": true, "mean_change_in_the_largest_principal_value_percent": 2}, "PBEsol": {"overlap_of_the_atoms'_spins": 0.94, "shells_with_the_same_sign_of_a": "8 of 8", "same_strongest_shell": true, "mean_change_in_the_largest_principal_value_percent": 9}}, "host_crystal": {"space_group": "R-3c", "primitive_cell_Å": ["-4.7596 0.0000 0.0000", "2.3798 -4.1219 0.0000", "-2.3798 1.3740 4.3321"], "supercell_matrix": [[-2, -3, -1], [0, 2, -1], [3, 0, -1]], "nearest_image_Å": 12.7}, "run_times": ["a rough start in PBEsol or PBEsol+U, an HSE06 relaxation, and the couplings in HSE06 and then in the three other methods, in VASP (190 atoms): 3,455 s on 16 vCPUs (Intel Xeon)."]}